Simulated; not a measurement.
{"title": "On α-AlF₃(11-20), AlCl(CH₃)₂ hands one CH₃ to one Al atom, and leaves with one of the surface's halogen atoms", "sort": "barrier of a ligand exchange", "process": "A model of a step in thermal atomic layer etching. Materials and reagents are varied systematically, so this pair needn't be a known or workable etch.", "equation": "F* + AlCl(CH₃)₂ → CH₃* + AlFCl(CH₃)", "notation": "A star marks what is bound to the surface. Each gas is the one written molecule, though some would condense or form dimers, as those of Al and Ga do strongly.", "surface": "α-AlF₃(11-20). The reacting atom is one of the top Al atoms, chosen for its low coordination. It starts with 5 F as neighbours, of which 1 F is terminal. Only paths that hand the ligand to that atom were searched.", "series": [{"series": "On fluorides and fluorinated surfaces, AlCl(CH₃)₂ hands one CH₃ to a metal atom, and leaves with one of the surface's halogen atoms", "what_changes": "the surface", "here": "α-AlF₃(11-20)"}, {"series": "On surfaces of AlF₃, AlCl(CH₃)₂ hands one CH₃ to a metal atom, and leaves with one of the surface's halogen atoms", "what_changes": "the face or the site", "here": "α-AlF₃(11-20)"}, {"series": "On α-AlF₃(11-20), a reagent hands one CH₃ to one Al atom, and leaves with one of the surface's halogen atoms", "what_changes": "the reagent", "here": "AlCl(CH₃)₂"}], "method": {"slab": "The slab was cut from the crystal, at r²SCAN+rVV10's lattice, as a stoichiometric and nonpolar one whose ending the learned potential PET-MAD chose. Both its sides were relaxed in r²SCAN+rVV10 before its lowest atoms were held. For this record DFT relaxed all but the 20 held atoms of the slab's 128 (Al₃₂F₉₆), in a periodic cell of 11.85 by 12.49 Å at 69° (1.39 nm²) that is 27.5 Å high.", "dft": "Plane-wave PAW DFT, with a cutoff of 570 eV (around which the plane waves fade out), the Γ point alone, Gaussian smearing of 0.02 eV and a dipole correction. Each gas is one molecule in a box, at the same cutoff. Structures were converged on r²SCAN+rVV10's own forces, to 0.03 eV/Å unless a doubt says otherwise, by our optimiser, in which a learned potential only chooses the next point. Each energy is then a single point with a search for lower electronic states, magnetic ones included. The values in HSE06-D3(BJ), rev-vdW-DF2, RPBE and ωB97M-V are such single points on r²SCAN+rVV10's structures, and not those methods' own minima or saddles. RPBE has no dispersion term, so can put a state that dispersion binds, as it does a large adsorbed molecule, far too high.", "search": "Paths were searched with the potential PET-MAD (PET-MAD-S 1.6, learned from r²SCAN without spin), with D3(BJ) added. From 30 choices of reacting atoms it relaxed 224 poses with the bonds half made, tried to climb from 44 of them to saddles, and drove the bonds from 20 other starts, and found 20 paths, repeats included. The choices were of these sorts: Al goes to a terminal F of the same Al atom; Al goes to a terminal F that isn't bonded to that Al atom; Al goes to a bridging F of the same Al atom; Al goes to a bridging F that isn't bonded to that Al atom. 4 of the lowest paths were then tried in DFT. The record gives one that runs downhill from the gas if there is one, and otherwise the lowest, preferring those without side reactions. Each saddle has a negative curvature in DFT, and was followed down on both sides. A lower path, or another reaction altogether, may exist. Any barrier between the gas and the path's start wasn't searched for in DFT. Where a path's products lie above its saddle, it was ranked mostly by their energy in the potential. The potential also searched for deeper bound states, from about 30 starts in which the ligand had already passed.", "zero_point_terms": "They are harmonic, from the vibrations of 16 atoms at and around the reacting bonds, with all the others held.", "warnings": "The optimiser's points go through the program's interface for dynamics, which can warn of a trajectory's energy whenever the search jumps to an unrelated structure. A real change of electronic state at a given structure shows against its single point, and is then listed as a doubt."}, "known_errors": ["This sort missed our check against the temperatures at which chlorosilanes begin to exchange Cl for F on fluoride powders, which tests only an order. Over 14 cases, the path's highest point over the free reagent in r²SCAN+rVV10 put 16 of 22 like pairs (73%) in the measured order, where the mark was 75% and chance gives 50%. No other reagent or sort of surface was tested. Si(CH₃)₄, which doesn't react, lay above SiCl₄ on 5 of the 5 fluorides that have both values, where the mark was 5 of 6. No single step's measured barrier was found.", "A search with twice the effort and another seed led DFT to a highest saddle or a product over 0.1 eV lower in 8 of 28 repeated cases (by up to 1.19 eV), and to another sort of outcome in 3. On bare oxides alone, it found a lower one in 4 of 7. A finer k-mesh changed 14 cases' energies by 0.003 eV on average (0.4% of their mean size), and by at most 0.01.", "Molecules and crystals passed our check of the changes between like cases, against measured or tabulated enthalpies, which include the vibrations that these energies lack. r²SCAN+rVV10's mean errors, with their shares of the enthalpies' mean size, were 0.17 eV (5%) for 19 sublimations of halides, 0.10 eV (9%) for 13 gaseous dimers and adducts, 0.31 eV (33%) for 9 gas reactions that each exchange two to four F for Cl (half of it from InF₃ alone) and 0.33 eV (35%) for 4 reactions that form gaseous acetylacetonates. In the first two groups its values mostly lie above the enthalpies. On r²SCAN+rVV10's structures the four shares were 4, 8, 50 and 52% in HSE06-D3(BJ); 11, 10, 39 and 46% in rev-vdW-DF2; 43, 42, 41 and 53% in RPBE; 4, 5, 35 and 24% in ωB97M-V.", "Energies are electronic ones, extrapolated to no smearing, with no zero-point, thermal or entropy terms and no spin–orbit coupling. They hold for this slab and coverage, and the slab's size wasn't varied for this case."], "reacting_bonds": {"site_and_mechanism": "Al goes to a terminal F of the same Al atom", "bonds_to_form": ["C135–Al32", "Al129–F117"], "bonds_to_break": ["Al129–C135"], "bonds_free_to_break_or_stay": ["F117–Al32"]}, "outcome": "One saddle was found on the path. This path's largest rise is from the path's end to the products apart. Off this path, a larger rise is the leaving molecule's desorption (with any later settling of the surface), after the exchange, from the most strongly bound state that a separate search found.", "values": [{"quantity": "barrier", "definition": "The energy of the saddle less that of the path's start.", "eV": {"r²SCAN+rVV10": 0.44, "HSE06-D3(BJ)": 0.48, "rev-vdW-DF2": 0.42, "RPBE": 0.54, "ωB97M-V": 0.38}, "agreement": "The slab's 4 methods with dispersion span 0.10 eV, or 23% of r²SCAN+rVV10's value.", "zero_point_term_to_add_eV": {"r²SCAN+rVV10": -0.03}}, {"quantity": "saddle's energy from the gas", "definition": "The energy of the saddle less that of the reactants apart. It's negative where the saddle lies below the gas's level.", "eV": {"r²SCAN+rVV10": -1.96, "HSE06-D3(BJ)": -1.77, "rev-vdW-DF2": -1.58, "RPBE": -0.4, "ωB97M-V": -1.9}, "agreement": "The slab's 4 methods with dispersion agree on the sign, and span 0.38 eV, or 19% of r²SCAN+rVV10's value. RPBE, without dispersion, has the same sign as r²SCAN+rVV10.", "zero_point_term_to_add_eV": {"r²SCAN+rVV10": 0.05}}, {"quantity": "reverse barrier", "definition": "The energy of the saddle less that of the path's end.", "eV": {"r²SCAN+rVV10": 0.65, "HSE06-D3(BJ)": 0.61, "rev-vdW-DF2": 0.61, "RPBE": 0.62, "ωB97M-V": 0.64}, "agreement": "The slab's 4 methods with dispersion span 0.04 eV, or 6% of r²SCAN+rVV10's value.", "zero_point_term_to_add_eV": {"r²SCAN+rVV10": -0.02}}, {"quantity": "largest rise", "definition": "Each method's own largest rise from one state to a later one, between the reactants and the products, among the path's states that it calculated. In r²SCAN+rVV10 it's from the path's end to the products apart.", "eV": {"r²SCAN+rVV10": 2.47, "HSE06-D3(BJ)": 2.23, "rev-vdW-DF2": 2.02, "RPBE": 0.97, "ωB97M-V": 2.37}, "agreement": "The slab's 4 methods with dispersion span 0.45 eV, or 18% of r²SCAN+rVV10's value.", "zero_point_term_to_add_eV": {"r²SCAN+rVV10": -0.05}}, {"quantity": "adsorption energy", "definition": "The energy of the path's start less that of the reactants apart. It's negative where the gas binds. That state is a chemically bound adduct, with Al129–F117 formed. Only places near the reacting sites were searched.", "eV": {"r²SCAN+rVV10": -2.4, "HSE06-D3(BJ)": -2.26, "rev-vdW-DF2": -2.0, "RPBE": -0.94, "ωB97M-V": -2.29}, "agreement": "The slab's 4 methods with dispersion agree on the sign, and span 0.40 eV, or 17% of r²SCAN+rVV10's value. RPBE, without dispersion, has the same sign as r²SCAN+rVV10.", "zero_point_term_to_add_eV": {"r²SCAN+rVV10": 0.08}}, {"quantity": "reaction energy", "definition": "The energy of the products apart less that of the reactants apart. It's negative where the step releases energy. The surface after was relaxed from this path's end, and may not be in its lowest form.", "eV": {"r²SCAN+rVV10": -0.14, "HSE06-D3(BJ)": -0.16, "rev-vdW-DF2": -0.18, "RPBE": -0.05, "ωB97M-V": -0.17}, "agreement": "The slab's 4 methods with dispersion agree on the sign, and span 0.04 eV, or 29% of r²SCAN+rVV10's value. RPBE, without dispersion, has the same sign as r²SCAN+rVV10.", "zero_point_term_to_add_eV": {"r²SCAN+rVV10": 0.01}}, {"quantity": "reaction energy before anything leaves", "definition": "The energy of the path's end less that of the reactants apart.", "eV": {"r²SCAN+rVV10": -2.6, "HSE06-D3(BJ)": -2.39, "rev-vdW-DF2": -2.19, "RPBE": -1.02, "ωB97M-V": -2.55}, "agreement": "The slab's 4 methods with dispersion agree on the sign, and span 0.41 eV, or 16% of r²SCAN+rVV10's value. RPBE, without dispersion, has the same sign as r²SCAN+rVV10.", "zero_point_term_to_add_eV": {"r²SCAN+rVV10": 0.07}}, {"quantity": "desorption energy of what leaves", "definition": "The energy of the products apart less that of the path's end. It includes the surface's relaxation afterwards, and no barrier to it was searched for.", "eV": {"r²SCAN+rVV10": 2.47, "HSE06-D3(BJ)": 2.23, "rev-vdW-DF2": 2.02, "RPBE": 0.97, "ωB97M-V": 2.37}, "agreement": "The slab's 4 methods with dispersion agree on the sign, and span 0.45 eV, or 18% of r²SCAN+rVV10's value. RPBE, without dispersion, has the same sign as r²SCAN+rVV10.", "zero_point_term_to_add_eV": {"r²SCAN+rVV10": -0.05}}, {"quantity": "energy of the deepest bound state that a separate search found", "definition": "From the reactants apart. The potential proposed it, and DFT relaxed it. The way into it wasn't calculated. In it the exchange is done, and the molecule that is to leave is still adsorbed. It has the bonds Al26–F113 1.81, Al26–Cl130 2.28, Al32–C135 1.93, F113–Al129 1.80, F117–Al129 1.83, F119–Al129 1.88, Al129–Cl130 2.52 and Al129–C131 1.91 Å.", "eV": {"r²SCAN+rVV10": -3.19, "HSE06-D3(BJ)": -3.01, "rev-vdW-DF2": -2.74, "RPBE": -1.61, "ωB97M-V": -3.12}, "agreement": "The slab's 4 methods with dispersion agree on the sign, and span 0.45 eV, or 14% of r²SCAN+rVV10's value. RPBE, without dispersion, has the same sign as r²SCAN+rVV10."}, {"quantity": "rise from that state", "definition": "The energy of the leaving gas and the surface after the step, less that state's. It is the leaving molecule's desorption (with any later settling of the surface), after the exchange, from the most strongly bound state that a separate search found. It matters only if the molecule reaches that state. The other values count from the path's own states.", "eV": {"r²SCAN+rVV10": 3.06, "HSE06-D3(BJ)": 2.85, "rev-vdW-DF2": 2.56, "RPBE": 1.55, "ωB97M-V": 2.95}, "agreement": "The slab's 4 methods with dispersion span 0.50 eV, or 16% of r²SCAN+rVV10's value."}], "rate_constants": {"about": "log₁₀ of rates in s⁻¹ over one saddle at one site, by harmonic transition-state theory. Each takes its method's energies, and r²SCAN+rVV10's quantum vibrations of the atoms that the zero-point terms cover, with those under 50 cm⁻¹ raised to that. The spread is that of the methods with dispersion. It isn't the whole error, since tunnelling, other paths, anharmonic motion and the other atoms' entropy are left out. None is given where a barrier is too low for the theory, or from a molecule that the method binds by under 3kT. They haven't been checked against measurements, and aren't rates of growth or etching.", "tables": [{"of": "From the path's start over the saddle. The molecule can desorb instead, so this doesn't rank gases by how readily they react. The products lie above this saddle, so the whole step can be far slower.", "rates": [{"celsius": 150, "log10_per_second": {"r²SCAN+rVV10": 7.8, "HSE06-D3(BJ)": 7.4, "rev-vdW-DF2": 8.0, "RPBE": 6.7, "ωB97M-V": 8.5}, "spread_in_decades": 1.1}, {"celsius": 250, "log10_per_second": {"r²SCAN+rVV10": 8.8, "HSE06-D3(BJ)": 8.4, "rev-vdW-DF2": 9.0, "RPBE": 7.9, "ωB97M-V": 9.4}, "spread_in_decades": 1.0}, {"celsius": 350, "log10_per_second": {"r²SCAN+rVV10": 9.5, "HSE06-D3(BJ)": 9.2, "rev-vdW-DF2": 9.6, "RPBE": 8.7, "ωB97M-V": 10.0}, "spread_in_decades": 0.8}]}, {"of": "Backwards from the path's end over the saddle. The molecule can desorb instead, so this doesn't rank gases by how readily they react.", "rates": [{"celsius": 150, "log10_per_second": {"r²SCAN+rVV10": 5.1, "HSE06-D3(BJ)": 5.6, "rev-vdW-DF2": 5.5, "RPBE": 5.5, "ωB97M-V": 5.2}, "spread_in_decades": 0.5}, {"celsius": 250, "log10_per_second": {"r²SCAN+rVV10": 6.6, "HSE06-D3(BJ)": 6.9, "rev-vdW-DF2": 6.9, "RPBE": 6.9, "ωB97M-V": 6.6}, "spread_in_decades": 0.3}, {"celsius": 350, "log10_per_second": {"r²SCAN+rVV10": 7.6, "HSE06-D3(BJ)": 7.9, "rev-vdW-DF2": 7.9, "RPBE": 7.8, "ωB97M-V": 7.6}, "spread_in_decades": 0.3}]}]}, "notes": ["The potential also found a route to the products apart with no saddle, whose top it puts at -0.2 eV, so the gas may be able to leave without crossing this one.", "The bond Al129–F117 is already made at the path's start, so the reagent is chemically bound there, and any barrier to that bond's forming is unknown."], "states": {"about": "All of these are r²SCAN+rVV10's, unless a key names another method. An atom's number is its place in the cell, and a bonded neighbour is any atom within about 1.3 times the sum of the covalent radii, which at a saddle can be a mere contact. Energies count from the surface before the step, with any arriving gas far away. An imaginary wavenumber is from DFT's curvature along a direction that the optimiser's model gave, so its size is a lower limit. Stiff vibrations are the harmonic ones above 1300 cm⁻¹, of the atoms around the reacting bonds alone. A slab's gap and edges are those of the whole thin slab at its k-points, surface states and underside included, so they aren't the material's own. Where a molecule has no bound empty level, its LUMO is a state of its box. The dipole is the whole cell's, and is positive where its positive end is on top.", "in_order": [{"state": "the surface before the step", "is": "a minimum", "lengths_Å": {"F117–Al32": 1.64}, "bonded_neighbours_Å": {"Al32": "F117 1.64, F90 1.76, F87 1.79, F86 1.81, F102 1.83", "F117": "Al32 1.64"}, "bader_charges_e": {"Al32": 2.65, "F117": -0.86}, "gap_eV": {"r²SCAN+rVV10": 7.12, "HSE06-D3(BJ)": 8.54}, "band_edges_from_the_vacuum_eV": {"r²SCAN+rVV10": {"highest_filled": -10.54, "lowest_empty": -3.43}, "HSE06-D3(BJ)": {"highest_filled": -11.74, "lowest_empty": -3.2}}, "dipole_e_Å": 0.0}, {"state": "the arriving gas", "is": "a molecule of AlC₂H₆Cl", "lengths_Å": {"Al129–C135": 1.94}, "bonded_neighbours_Å": {"Al129": "C135 1.94, C131 1.94, Cl130 2.11", "C135": "H136 1.09, H137 1.09, H138 1.09, Al129 1.94"}, "bader_charges_e": {"Al129": 2.36, "C135": -0.77}, "homo_lumo_gap_eV": {"r²SCAN+rVV10": 5.82, "HSE06-D3(BJ)": 6.49}}, {"state": "the path's start", "is": "a minimum", "energy_eV": -2.4, "lengths_Å": {"C135–Al32": 2.16, "Al129–F117": 1.78, "Al129–C135": 2.04, "F117–Al32": 1.86}, "bonded_neighbours_Å": {"Al32": "F102 1.80, F86 1.80, F87 1.82, F90 1.82, F117 1.86, C135 2.16", "F117": "Al129 1.78, Al32 1.86", "Al129": "F117 1.78, C131 1.91, C135 2.04, Cl130 2.20", "C135": "H136 1.09, H137 1.10, H138 1.10, Al129 2.04, Al32 2.16"}, "bader_charges_e": {"Al32": 2.63, "F117": -0.92, "Al129": 2.45, "C135": -0.99, "sum over the atoms from the gas": 0.14}, "gap_eV": {"r²SCAN+rVV10": 5.91, "HSE06-D3(BJ)": 6.82}, "dipole_e_Å": 0.88, "other_bonds_since_the_reactants": "Al24–Cl130 formed"}, {"state": "the saddle", "is": "a saddle", "energy_eV": -1.96, "lengths_Å": {"C135–Al32": 2.01, "Al129–F117": 1.73, "Al129–C135": 2.48, "F117–Al32": 1.97}, "angles_deg": {"Al129–C135–Al32": 82, "F117–Al32–C135": 87, "C135–Al129–F117": 79, "Al32–F117–Al129": 107}, "imaginary_wavenumber_per_cm": 167, "bonded_neighbours_Å": {"Al32": "F102 1.82, F86 1.83, F90 1.85, F87 1.86, F117 1.97, C135 2.01", "F117": "Al129 1.73, Al32 1.97", "Al129": "F117 1.73, F113 2.35, C131 1.91, C135 2.48, Cl130 2.17", "C135": "H136 1.09, H138 1.10, H137 1.10, Al32 2.01, Al129 2.48"}, "bader_charges_e": {"Al32": 2.61, "F117": -0.92, "Al129": 2.47, "C135": -0.83}, "gap_eV": {"r²SCAN+rVV10": 5.81, "HSE06-D3(BJ)": 6.71}, "dipole_e_Å": 0.9, "other_bonds_since_the_reactants": "Al24–Cl130 and F113–Al129 formed"}, {"state": "the path's end", "is": "a minimum", "energy_eV": -2.6, "lengths_Å": {"C135–Al32": 1.94, "Al129–F117": 1.76, "Al129–C135": 3.87, "F117–Al32": 1.96}, "bonded_neighbours_Å": {"Al32": "F102 1.85, F86 1.88, F87 1.89, F90 1.93, F117 1.96, C135 1.94", "F117": "Al129 1.76, Al32 1.96", "Al129": "F117 1.76, F113 1.87, F119 2.02, C131 1.92, Cl130 2.30", "C135": "H138 1.09, H136 1.10, H137 1.10, Al32 1.94"}, "bader_charges_e": {"Al32": 2.58, "F117": -0.91, "Al129": 2.52, "C135": -0.71}, "gap_eV": {"r²SCAN+rVV10": 4.28, "HSE06-D3(BJ)": 5.2}, "dipole_e_Å": 0.69, "other_bonds_since_the_reactants": "Al24–Cl130, F113–Al129 and F119–Al129 formed"}, {"state": "the surface after the step", "is": "a minimum", "lengths_Å": {"C135–Al32": 1.93}, "stiff_vibrations_per_cm": [1445, 1456, 3018, 3083, 3107], "bonded_neighbours_Å": {"Al32": "F90 1.79, F87 1.81, F86 1.85, F102 1.88, C135 1.93", "C135": "H136 1.09, H137 1.09, H138 1.10, Al32 1.93"}, "bader_charges_e": {"Al32": 2.55, "C135": -0.77}, "gap_eV": {"r²SCAN+rVV10": 5.39, "HSE06-D3(BJ)": 6.34}, "band_edges_from_the_vacuum_eV": {"r²SCAN+rVV10": {"highest_filled": -8.5, "lowest_empty": -3.11}, "HSE06-D3(BJ)": {"highest_filled": -9.21, "lowest_empty": -2.87}}, "dipole_e_Å": 0.24}, {"state": "the leaving gas", "is": "a molecule of AlCH₃ClF", "lengths_Å": {"Al129–F117": 1.64}, "stiff_vibrations_per_cm": [1442, 1444, 3033, 3102, 3122], "bonded_neighbours_Å": {"F117": "Al129 1.64", "Al129": "F117 1.64, C131 1.92, Cl130 2.09"}, "bader_charges_e": {"F117": -0.89, "Al129": 2.44}, "homo_lumo_gap_eV": {"r²SCAN+rVV10": 6.88, "HSE06-D3(BJ)": 7.41}}]}, "structures": {"about": "Positions in Å of the reacting groups and the atoms that hold them, with the vacuum along +z. The minima and saddles are r²SCAN+rVV10's. The slab is periodic in its plane, so two bonded atoms may be printed a cell apart.", "the path's start": "Al24 3.89 2.78 14.50; Al32 2.17 5.83 14.50; F86 1.26 7.33 14.90; F87 0.75 5.22 13.54; F90 2.75 6.67 13.00; F102 3.10 4.37 14.01; F113 7.22 5.84 15.84; F117 3.69 6.48 15.36; F119 7.07 8.75 15.78; Al129 3.49 5.52 16.85; Cl130 4.83 3.81 16.45; C131 3.80 6.44 18.49; H132 3.15 7.31 18.60; H133 3.64 5.80 19.36; H134 4.84 6.80 18.54; C135 1.58 4.98 16.40; H136 0.95 5.66 16.98; H137 0.90 4.44 15.73; H138 1.81 4.11 17.04", "the saddle": "Al24 3.92 2.73 14.47; Al32 2.34 5.83 14.57; F86 1.43 7.38 14.88; F87 0.85 5.19 13.63; F90 2.79 6.65 12.98; F102 3.21 4.34 13.99; F113 6.72 5.69 15.61; F117 4.14 6.43 15.06; F119 6.67 8.48 15.91; Al129 4.56 5.63 16.54; Cl130 5.04 3.52 16.46; C131 4.85 6.65 18.13; H132 4.23 7.56 18.13; H133 4.61 6.08 19.02; H134 5.89 6.97 18.19; C135 2.11 5.26 16.49; H136 1.77 6.08 17.12; H137 1.23 4.60 16.35; H138 2.70 4.58 17.12", "the path's end": "Al24 3.90 2.80 14.53; Al32 2.17 5.78 14.66; F86 1.37 7.46 14.90; F87 0.76 5.27 13.52; F90 2.78 6.63 13.04; F102 3.11 4.33 14.00; F113 6.86 5.66 15.62; F117 3.92 6.39 15.31; F119 5.82 7.91 15.89; Al129 5.22 6.07 16.44; Cl130 4.83 3.80 16.45; C131 5.23 6.51 18.31; H132 4.70 7.45 18.49; H133 4.78 5.74 18.92; H134 6.26 6.66 18.67; C135 1.48 5.10 16.35; H136 1.90 5.63 17.21; H137 0.40 5.26 16.40; H138 1.65 4.03 16.51", "the deeper bound state": "Al25 6.17 8.76 14.47; Al26 8.08 5.76 14.49; Al32 2.16 5.81 14.49; F86 1.15 7.32 14.81; F87 0.74 5.16 13.58; F90 2.83 6.70 13.08; F102 3.11 4.34 13.83; F113 8.65 6.79 15.86; F117 5.59 7.87 15.94; F119 7.55 9.02 15.62; Al129 7.21 7.50 16.68; Cl130 6.47 5.19 16.01; C131 7.36 7.75 18.57; H132 6.76 8.61 18.90; H133 7.02 6.88 19.12; H134 8.39 7.94 18.86; C135 2.74 5.71 16.33; H136 3.59 5.06 16.53; H137 2.97 6.71 16.71; H138 1.91 5.34 16.94"}, "run_times": ["search for a molecule's low forms with the learned potential OrbMol-v2, 2 runs (7 to 10 atoms): 16 to 21 s each on 8 vCPUs (AMD EPYC).", "search for the step's paths with the learned potential PET-MAD and D3(BJ) (138 atoms): 6,804 s on 16 vCPUs (Intel Xeon).", "r²SCAN+rVV10 relaxation, with the learned potential PET-MAD choosing the steps, 10 runs (128 to 138 atoms): 46 to 348 s each on 16 vCPUs (AMD EPYC, Intel Xeon).", "r²SCAN+rVV10 single point, with a search for lower electronic states, 13 runs (128 to 138 atoms): 53 to 158 s each on 16 vCPUs (AMD EPYC, AMD EPYC 9755, Intel Xeon).", "r²SCAN+rVV10 relaxation of a molecule in the DFT code, with the learned potential PET-MAD choosing the steps, 3 runs (7 to 10 atoms): 19 to 62 s each on 8 vCPUs (AMD EPYC, Intel Xeon).", "r²SCAN+rVV10 single point of a molecule in the DFT code, with a search for lower electronic states, 5 runs (7 to 10 atoms): 25 to 54 s each on 8 vCPUs (AMD EPYC, AMD EPYC 9755).", "r²SCAN+rVV10 search for saddles and their ends in the DFT code, with the learned potential PET-MAD choosing the steps (138 atoms): 2,501 s on 16 vCPUs (Intel Xeon).", "rev-vdW-DF2 single point of a molecule in the DFT code, with a search for lower electronic states, 4 runs (7 to 10 atoms): 18 to 37 s each on 8 vCPUs (AMD EPYC, AMD EPYC 9755).", "RPBE single point of a molecule in the DFT code, with a search for lower electronic states, 4 runs (7 to 10 atoms): 11 to 24 s each on 8 vCPUs (AMD EPYC, AMD EPYC 9755).", "HSE06-D3(BJ) single point of a molecule in the DFT code, with a search for lower electronic states, 4 runs (7 to 10 atoms): 25 to 42 s each on 8 vCPUs (AMD EPYC, AMD EPYC 9755).", "ωB97M-V single point of a molecule in the DFT code, with a search for lower electronic states, 2 runs (7 to 10 atoms): 50 to 221 s each on 8 vCPUs (AMD EPYC, Intel Xeon).", "rev-vdW-DF2 single point, with a search for lower electronic states, 4 runs (128 to 138 atoms): 40 to 72 s each on 16 vCPUs (AMD EPYC, Intel Xeon).", "RPBE single point, with a search for lower electronic states, 4 runs (128 to 138 atoms): 21 to 78 s each on 16 vCPUs (AMD EPYC, Intel Xeon).", "HSE06-D3(BJ) single point, with a search for lower electronic states (128 atoms): 358 s on 16 vCPUs (AMD EPYC).", "ωB97M-V single point, with a search for lower electronic states (128 atoms): 562 s on 16 vCPUs (AMD EPYC).", "rev-vdW-DF2 single points on 4 structures in the DFT code, with a search for lower electronic states (138 atoms): 474 s on 16 vCPUs (Intel Xeon).", "RPBE single points on 4 structures in the DFT code, with a search for lower electronic states (138 atoms): 246 s on 16 vCPUs (AMD EPYC 9755).", "HSE06-D3(BJ) single points on 4 structures in the DFT code, with a search for lower electronic states (138 atoms): 60 s on one H100.", "ωB97M-V single points on 4 structures in the DFT code, with a search for lower electronic states (138 atoms): 156 s on one H100.", "r²SCAN+rVV10 force constants by finite differences in the DFT code, 5 runs (128 to 138 atoms): 521 to 1,937 s each on 16 vCPUs (AMD EPYC, Intel Xeon).", "r²SCAN+rVV10 force constants by finite differences in the DFT code, 2 runs (7 to 10 atoms): 241 to 523 s each on 8 vCPUs (AMD EPYC, Intel Xeon).", "search for bound states with the learned potential PET-MAD and D3(BJ) (138 atoms): 379 s on 16 vCPUs (AMD EPYC).", "HSE06-D3(BJ) single point, with a search for lower electronic states (138 atoms): 16 s on one H100.", "ωB97M-V single point, with a search for lower electronic states (138 atoms): 33 s on one H100.", "HSE06-D3(BJ) single point, with a search for lower electronic states, 2 runs (128 to 131 atoms): 11 to 13 s each on one H200.", "ωB97M-V single point, with a search for lower electronic states, 2 runs (128 to 131 atoms): 24 to 27 s each on one H200.", "search for low forms with the learned potential PET-MAD and D3(BJ) (131 atoms): 1,022 s on 16 vCPUs (AMD EPYC).", "r²SCAN+rVV10 relaxation of a molecule in the DFT code, with the learned potential OrbMol-v2 choosing the steps, 2 runs (7 to 10 atoms): 19 to 20 s each on 16 vCPUs (AMD EPYC).", "a run of the DFT code that needed more memory, 2 runs (7 to 10 atoms): 33 to 47 s each on 8 vCPUs (AMD EPYC).", "ωB97M-V single point of a molecule in the DFT code, with a search for lower electronic states, 2 runs (7 to 10 atoms): 16 to 17 s each on one H200."]}